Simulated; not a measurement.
{"formula": "PrCo12B6", "space_group": "R-3m", "property": "relaxed structure and formation energy", "method": {"name": "r²SCAN", "program": "our DFT code", "known_error": "On magnetic metals in our tests, it missed measured formation enthalpies by 0.08 eV per atom and volumes by 2% on average. Its competing phases and elements may have used one too. Put on one zero, their energies agreed within 0.13 meV per atom in nine of ten, but about one magnetic run in fifty ended in another state."}, "notes": ["A learned potential took the relaxation's first steps, and DFT finished it. No distortion of lower symmetry was looked for, except any that an order of spins or orbitals brings, so the crystal may be unstable against one.", "The hull is built from a list of measured and predicted phases of these elements, in the same method. Most of those were relaxed by a learned potential and then loosely by DFT, which in a few left the potential's cell as it was.", "The states at the Fermi level are averaged over about 0.1 eV.", "A label such as Co1 counts that element's sites, in the structure's order.", "The formation energy is relative to double hcp Pr, ferromagnetic fcc Co (lower in r²SCAN than its usual form) and α-rhombohedral B.", "Our list of phases has no other structure of this formula, so none was compared.", "Pr is calculated as trivalent, with its 4f electrons held in the core, so their moment and levels are left out. Its PAW file is pslibrary's, regenerated with an added f projector that was set by agreement with VASP.", "Holding 4f in the core leaves false steps in formation energy from one lanthanide to the next. The energy above the hull mostly cancels these steps. r²SCAN puts the magnetic metals Cr, Fe and Co too low in energy beside many of their compounds, so one that has been made can seem unstable, most of all where that element is among its competing phases. In our tests, the formation energies of CoSb, Co₂P, Zr₂Co, HfCo₂, FeGe, FeSi and Cr₃Si lay about 0.1 to 0.2 eV per atom above measured ones, but those of Pt's alloys with Cr or Fe (CrPt₃, FePt, FePt₃ and Fe₃Pt) lay about as far below. A frozen 4f shell overstates the lanthanides' contraction.", "r²SCAN can give a metal moments that are too large, or that the real one lacks, and can choose the wrong order."], "structure": {"cell": {"a": 9.399, "c": 7.4}, "sites": [["Pr", "3a", 0, 0, 0], ["Co", "18g", 0.3663, 0, 0.5], ["Co", "18h", 0.0916, 0.9084, 0.37], ["B", "18h", 0.1475, 0.8525, 0.6233]], "relaxed_in": "r²SCAN", "before_relaxation": {"source": "a calculated one from the Materials Project", "space_group": "R-3m", "cell": {"a": 9.399, "c": 7.391}, "sites": [["Pr", "3a", 0, 0, 0], ["Co", "18g", 0.3663, 0, 0.5], ["Co", "18h", 0.0916, 0.9084, 0.3696], ["B", "18h", 0.1476, 0.8524, 0.6229]]}}, "values": {"formation_energy_eV_per_atom": -0.241, "energy_above_hull_meV_per_atom": 0, "band_gap_eV": 0.0, "states_at_fermi_level_per_eV_per_atom": 0.54, "unenhanced_sommerfeld_coefficient_mJ_per_K2_per_mol_of_atoms": 1.28, "density_g_per_cm3": 8.03, "volume_Å3_per_atom": 9.93, "magnetic_order_without_4f_moments": "ferromagnetic", "kind_of_order_is_decided_in_this_method": true, "net_moment_without_4f_moments_μB_per_formula_unit": 9.62, "dimensions_of_bonding": 3, "is_polar": false, "nearest_neighbours_Å": {"Co–B": 2.02, "Pr–B": 3.04}, "neighbours": {"Pr": "6 B at 3.04 Å and 18 Co (6 at 3.12 and 12 at 3.23 Å) [6 more B at 3.68 Å]", "Co1": "4 B (2 at 2.02 and 2 at 2.03 Å), 7 Co at 2.47 to 2.52 Å and 2 Pr at 3.23 Å", "Co2": "3 B (1 at 2.08 and 2 at 2.10 Å), 9 Co at 2.43 to 2.58 Å and 1 Pr at 3.12 Å", "B": "7 Co at 2.02 to 2.10 Å and 1 Pr at 3.04 Å [BCo₇Pr square antiprism]"}, "lowest_mixture_of_other_formulas": [{"formula": "CoB", "space_group": "Pnma", "share_of_atoms": 0.421, "formation_energy_eV_per_atom": -0.287, "structure_is_from": "the Materials Project"}, {"formula": "Co", "share_of_atoms": 0.316}, {"formula": "PrCo2B2", "space_group": "I4/mmm", "share_of_atoms": 0.263, "formation_energy_eV_per_atom": -0.438, "structure_is_from": "the Materials Project"}], "energy_above_that_mixture_meV_per_atom": -5}, "notes_on_the_results": {"notes": ["The relaxed crystal is itself among the listed phases, one from the Materials Project, and the Materials Project or the COD lists a sample in its space group."]}, "run_times": {"relaxation_and_ground_state": ["The learned potential PET-OMat, first guess at the structure, which DFT may not use (19 atoms): 8 s on 4 vCPUs (Intel Xeon).", "Our DFT code, r²SCAN single point, 4 runs (spin-polarised): from 3 s (19 atoms, 4×4×4 k-mesh) to 4 s (38 atoms, 175 k-points, light settings) on one H100 GPU, summing to 15 s.", "Our DFT code, r²SCAN single point, 6 runs (19 atoms): from 18 s (275 k-points, light settings) to 1.7 min (540 k-points, spin-polarised) on 4 vCPUs, summing to 5.0 min.", "Our DFT code, r²SCAN single point, 3 runs (spin-polarised): from 24 s (19 atoms, 1,024 k-points) to 7.2 min (76 atoms, 256 k-points) on 16 vCPUs (AMD EPYC), summing to 11 min.", "Our DFT code, r²SCAN relaxation (19 atoms, 208 k-points, spin-polarised, 5 steps): 2.0 min on 4 vCPUs (Intel Xeon Platinum 8259CL).", "Our DFT code, r²SCAN relaxation (38 atoms, 5×5×5 k-mesh, spin-polarised, 6 steps): 6 s on one H100 GPU.", "Our DFT code, r²SCAN relaxation (76 atoms, 60 k-points, spin-polarised, 7 steps): 11 min on 16 vCPUs (Intel Xeon).", "Our DFT code, r²SCAN single point, 2 runs (spin-polarised, light settings): 53 s (19 atoms, 275 k-points) and 2.2 min (38 atoms, 216 k-points) on 16 vCPUs (AMD EPYC).", "Our DFT code, r²SCAN single point, 2 runs (19 atoms, 275 k-points, spin-polarised, light settings): 2.8 to 24 min each on 4 vCPUs (Intel Xeon).", "Our DFT code, r²SCAN single point (19 atoms, 275 k-points, spin-polarised, light settings): 2.0 min on one H100 GPU.", "Our DFT code, r²SCAN single point, 2 runs (spin-polarised, light settings): 1.8 min (19 atoms, 275 k-points) and 89 min (76 atoms, 128 k-points) on 32 vCPUs.", "Our DFT code, r²SCAN single point, with its SCF unconverged, 2 runs (19 atoms, 275 k-points, spin-polarised, light settings): 12 to 49 min each on 4 vCPUs.", "Our DFT code, r²SCAN single point, with its SCF unconverged (76 atoms, 128 k-points, spin-polarised, light settings): 37 min on 16 vCPUs (AMD EPYC).", "Our DFT code, r²SCAN relaxation (38 atoms, 120 k-points, spin-polarised, 9 steps): 30 min on 16 vCPUs (Intel Xeon).", "Our DFT code, r²SCAN single point with band energies (19 atoms, 1,024 k-points, bands at 164 k-points, spin-polarised): 66 s on 16 vCPUs (AMD EPYC).", "Together these used 80 vCPU-hours and 2.3 min of an H100."]}}